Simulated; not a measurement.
{"formula": "ErCo4B4", "space_group": "P4_2/nmc", "property": "Bader charges", "method": {"name": "r²SCAN, with Bader's analysis of the density", "program": "our DFT code", "known_error": "In our tests on ten compounds of lanthanides with 4f in the core, our DFT code's charge on the lanthanide was 0.03 to 0.08 e higher than VASP's, and no other element's differed by more."}, "notes": ["A Bader charge is not an oxidation state: in a salt it's usually smaller, and in an alloy it also counts how the atoms share the space.", "Our own script averages the atoms' charges, and gives any maximum of the density on a bond between two like atoms of a non-metal or metalloid to those atoms.", "Electrons between the atoms, as in an electride, count as an atom's unless the density has a maximum there.", "The remaining notes are on the crystal's structure and ground state.", "Er is calculated as trivalent, with its 4f electrons held in the core, so their moment and levels are left out. Its PAW file is pslibrary's, regenerated with an added f projector that was set by agreement with VASP.", "r²SCAN can give a metal moments that are too large, or that the real one lacks, and can choose the wrong order."], "caution": "The crystal's structure or ground state is in some doubt; see the notes after the results.", "values": {"mean_charges_e": {"Er": 1.71, "Co": -0.01, "B": -0.42}, "mean_basin_volumes_Å3": {"Er": 12.7, "Co": 10.1, "B": 8.1}}, "structure": {"origin_choice": 2, "cell": {"a": 4.975, "c": 6.894}, "sites": [["Er", "2a", 0.75, 0.25, 0.75], ["Co", "8g", 0.25, 0.5043, 0.615], ["B", "8g", 0.25, 0.0742, 0.9098]], "relaxed_in": "r²SCAN", "starting_structure": "a calculated one from the Materials Project"}, "ground_state": {"method": "r²SCAN", "program": "our DFT code", "energy_above_hull_meV_per_atom": 0, "magnetic_order_without_4f_moments": "antiferromagnetic", "kind_of_order_is_decided_in_this_method": false}, "notes_on_the_results": {"notes": ["The remaining notes are on the crystal's structure and ground state.", "The magnetic order is undecided, since the lowest states are too close to rank with confidence.", "In its magnetic order, a distortion shifts atoms by up to 0.01 Å, which is averaged out in the structure that is given."]}, "run_times": {"this_property": ["Our DFT code, r²SCAN single point with Bader charges (36 atoms, 256 k-points, spin-polarised): 67 s on 16 vCPUs (AMD EPYC)."]}}